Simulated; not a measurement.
{"formula": "Ba2Ir2GeSi", "space_group": "P4mm", "property": "plasma frequency and Fermi velocity", "method": {"name": "r²SCAN+rVV10", "program": "The DFT code and BoltzTraP2 26.3.1", "known_error": "In our tests on 28 metals, its plasma frequencies missed the measured ones by 13% in the median and were mostly too high, most of all in the magnets Fe and FeSn, at 1.7 and 2.6 times the measured."}, "notes": ["BoltzTraP2 interpolated the bands from 432 irreducible k-points. The sums over the Fermi surface are at 300 K, without spin–orbit coupling. The plasma frequency is Drude's, unscreened. All electrons are taken to have one mean free path λ, which isn't calculated. Correlations that make electrons heavier are left out.", "These are the figures of the magnetic order that is given, and can change much with that order."], "caution": "The crystal's structure or ground state is in some doubt; see the notes after the results.", "structure": {"cell": {"a": 4.149, "c": 9.716}, "sites": [["Ba", "1a", 0, 0, 0], ["Ba", "1b", 0.5, 0.5, 0.4128], ["Ir", "2c", 0.5, 0, 0.7096], ["Ge", "1a", 0, 0, 0.5712], ["Si", "1b", 0.5, 0.5, 0.8289]], "relaxed_in": "r²SCAN+rVV10", "starting_structure": "a calculated one from the Open Quantum Materials Database"}, "values": {"plasma_frequency_eV": 2.22, "rms_fermi_velocity_1e5_m_per_s": 3.33, "resistivity_times_mean_free_path_1e-16_ohm_m2": 35.5, "lowest_plasma_frequency_eV": 1.39, "highest_plasma_frequency_eV": 2.54, "resistivity_times_mean_free_path_along_best_axis_1e-16_ohm_m2": 28.5, "resistivity_times_mean_free_path_along_worst_axis_1e-16_ohm_m2": 70.5}, "ground_state": {"method": "r²SCAN+rVV10", "program": "dft", "energy_above_hull_meV_per_atom": 5, "magnetic_order": "antiferromagnetic", "kind_of_order_is_decided_in_this_method": false}, "notes_on_the_results": {"notes": ["The plasma frequency is 2.54 eV in the ab plane and 1.39 along c, with a root mean square of 2.22. On their own k-mesh, these sums have 0.48 states per eV and atom at the Fermi level.", "The resistivity times λ is 28.5 × 10⁻¹⁶ Ω m² in the ab plane and 70.5 along c, with a harmonic mean of 35.5.", "The remaining notes are on the crystal's structure and ground state.", "The magnetic order is undecided, since the lowest states are too close to rank with confidence. Each spin is spread over several atoms or lies between them. The spin density's absolute value adds up to 0.73 μB per formula unit, and the moments within atomic spheres, without their signs, to 0.11. The state that counts as parallel spins has a net moment of 0.71 μB per formula unit. DFT often gives a metal weak moments that the real one lacks, so this one's may not be real.", "A further run with spin–orbit coupling ended with markedly other moments than the ground state's, which may or may not be the coupling's doing."]}, "run_times": {"this_property": ["r²SCAN+rVV10 single point with band energies, 2 runs (12 atoms, 288 k-points, spin-polarised): 1.9 min (bands at 40 k-points) and 2.3 min (bands at 84 k-points) on 4 vCPUs (Intel Xeon).", "r²SCAN+rVV10 single point with band energies, 5 runs (12 atoms, 288 k-points, spin-polarised): from 1.9 min (bands at 432 k-points) to 2.3 min (bands at 180 k-points) on 16 vCPUs (Intel Xeon), summing to 10 min.", "BoltzTraP2, band interpolation and Boltzmann transport, 4 runs (12 atoms): from 4 s (14 bands, 40 irreducible k-points) to 8 s (16 bands, 432 irreducible k-points) on 4 vCPUs, summing to 24 s.", "Together these used 3.0 vCPU-hours."]}}